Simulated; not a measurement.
{"formula": "Ba2I3Br", "space_group": "C2/m", "property": "spin–orbit splittings at the band edges", "method": {"name": "r²SCAN with spin–orbit coupling", "program": "dft", "known_error": "In our tests on 11 semiconductors with no atom heavier than tellurium, r²SCAN's split-off energies were typically 5% under the measured ones (in Carrier and Wei, arXiv:cond-mat/0403409), while its gaps are usually too narrow, and its spin splittings have had only one test against measurement (Sakano et al., arXiv:1205.3005)."}, "notes": ["The bands, and so the gap, were made self-consistent with spin–orbit coupling, with no atom moved.", "The crystal has an inversion, which with time reversal keeps every level twofold, so no band's spins are split.", "Coordinates of k are in the reciprocal axes of the conventional cell.", "The remaining notes are on the crystal's structure and ground state.", "The gap of a halide in r²SCAN+rVV10 is typically 25 to 35% too narrow, by our tests.", "With spin–orbit coupling a gap in r²SCAN+rVV10 is usually too narrow, so it needn't be nearer the real one than the gap without."], "values": {"r²SCAN_gap_without_the_coupling_eV": 4.26, "r²SCAN_gap_with_the_coupling_eV": 4.04, "valence_top_at": "Γ", "conduction_bottom_at": "zone-boundary point k = (1, 0, 0)", "valence_spin_splitting_meV": 0, "valence_spin_splitting_coefficient_α_eV_Å": 0, "conduction_spin_splitting_meV": 0, "conduction_spin_splitting_coefficient_α_eV_Å": 0}, "structure": {"cell": {"a": 19.094, "b": 5.235, "c": 12.209, "beta": 113.02}, "sites": [["Ba", "4i", 0.1109, 0, 0.4151], ["Ba", "4i", 0.3598, 0, 0.166], ["I", "4i", 0.162, 0, 0.0283], ["I", "4i", 0.2885, 0, 0.3958], ["I", "4i", 0.4466, 0, 0.7836], ["Br", "4i", 0.0722, 0, 0.6578]], "relaxed_in": "r²SCAN+rVV10", "starting_structure": "a calculated one from the Alexandria database"}, "ground_state": {"method": "r²SCAN+rVV10", "program": "dft", "energy_above_hull_meV_per_atom": 78, "magnetic_order": "none"}, "notes_on_the_results": {"notes": ["Without the coupling, neither edge is a threefold level that lies clear of the other bands, so no split-off energy is given."]}, "run_times": {"this_property": ["r²SCAN single point, 2 runs (12 atoms): 13 s (20 k-points) and 46 s (81 k-points) on 4 vCPUs (Intel Xeon).", "r²SCAN single point with band energies (12 atoms, 20 k-points, bands at 63 k-points): 18 s on 16 vCPUs (AMD EPYC).", "r²SCAN single point with band energies (12 atoms, 20 k-points, bands at 27 k-points): 45 s on 4 vCPUs (Intel Xeon).", "r²SCAN+SOC single point with band energies (12 atoms, 20 k-points, with a search for the band edges over many further k-points): 17 s on 16 vCPUs (AMD EPYC).", "Together these used 16 vCPU-minutes."]}}